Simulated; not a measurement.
{"formula": "SrCoAs2O7", "space_group": "P2_1/c", "property": "electric field gradients and quadrupole couplings", "method": {"name": "r²SCAN+U (U = 2.3 eV on Co)", "program": "dft", "known_error": "In our tests on 74 crystals, none a known magnet or with a U, 83 quadrupole couplings lay typically 10% from the measured ones, but small ones can be far off, and in four salts with nearly degenerate d orbitals Fe's Mössbauer splittings were mostly 1.6 to 3 times too large."}, "notes": ["The gradients are for atoms at rest. Vzz is the tensor's principal value of largest size. A coupling is the size of eQVzz/h, for the isotope's tabulated quadrupole moment Q (Stone, IAEA, INDC(NDS)-0833, 2021). A site's number counts its element's sites in the structure's order.", "The gradients are those of the magnetic state, whose order, uneven filling of the orbitals or slight distortion can give a site a gradient or an asymmetry that the structure's symmetry forbids. Where it makes a site's atoms differ, the largest is given. An NQR line leaves out the hyperfine field of that order, which would split it.", "The remaining notes are on the crystal's structure and ground state.", "In our tests on oxides, the gap in r²SCAN with a U missed measured ones by 0.5 eV on average, and was about as often too wide as too narrow.", "r²SCAN+U can choose the wrong magnetic order, or give one to a crystal that really has none."], "caution": "Some of these results are doubtful; see the notes after them.", "structure": {"cell": {"a": 5.54, "b": 8.386, "c": 14.119, "beta": 112.02}, "sites": [["Sr", "4e", 0.0101, 0.1708, 0.22], ["Co", "4e", 0.276, 0.6424, 0.6073], ["As", "4e", 0.3388, 0.1961, 0.0144], ["As", "4e", 0.4183, 0.0241, 0.6636], ["O", "4e", 0.0977, 0.1746, 0.9003], ["O", "4e", 0.1757, 0.0472, 0.7041], ["O", "4e", 0.2724, 0.0996, 0.1068], ["O", "4e", 0.3068, 0.6182, 0.7646], ["O", "4e", 0.3175, 0.1001, 0.5388], ["O", "4e", 0.3544, 0.6558, 0.4746], ["O", "4e", 0.501, 0.6651, 0.1539]], "relaxed_in": "r²SCAN+U (U = 2.3 eV on Co)", "starting_structure": "a measured one from the Crystallography Open Database"}, "values": {"sites": {"Sr": {"Vzz_1e21_V_per_m2": 3.05, "asymmetry": 0.69, "isotope": "87Sr", "quadrupole_coupling_size_MHz": 22.5, "highest_NQR_line_MHz": 3.6}, "Co": {"Vzz_1e21_V_per_m2": 8.44, "asymmetry": 0.88, "isotope": "59Co", "quadrupole_coupling_size_MHz": 85.7, "highest_NQR_line_MHz": 16.9}, "As1": {"Vzz_1e21_V_per_m2": 10.9, "asymmetry": 0.48, "Vzz_axis": "towards a neighbouring O", "isotope": "75As", "quadrupole_coupling_size_MHz": 82.2, "highest_NQR_line_MHz": 42.7}, "As2": {"Vzz_1e21_V_per_m2": 11.1, "asymmetry": 0.42, "Vzz_axis": "towards a neighbouring O", "isotope": "75As", "quadrupole_coupling_size_MHz": 83.2, "highest_NQR_line_MHz": 42.8}, "O1": {"Vzz_1e21_V_per_m2": 13.4, "asymmetry": 0.28, "isotope": "17O", "quadrupole_coupling_size_MHz": 8.3, "highest_NQR_line_MHz": 2.45}, "O2": {"Vzz_1e21_V_per_m2": 13.0, "asymmetry": 0.09, "isotope": "17O", "quadrupole_coupling_size_MHz": 8.07, "highest_NQR_line_MHz": 2.42}, "O3": {"Vzz_1e21_V_per_m2": 12.4, "asymmetry": 0.29, "isotope": "17O", "quadrupole_coupling_size_MHz": 7.66, "highest_NQR_line_MHz": 2.26}, "O4": {"Vzz_1e21_V_per_m2": 12.3, "asymmetry": 0.28, "isotope": "17O", "quadrupole_coupling_size_MHz": 7.61, "highest_NQR_line_MHz": 2.25}, "O5": {"Vzz_1e21_V_per_m2": 13.7, "asymmetry": 0.8, "isotope": "17O", "quadrupole_coupling_size_MHz": 8.5, "highest_NQR_line_MHz": 2.32}, "O6": {"Vzz_1e21_V_per_m2": 13.9, "asymmetry": 0.37, "isotope": "17O", "quadrupole_coupling_size_MHz": 8.62, "highest_NQR_line_MHz": 2.52}, "O7": {"Vzz_1e21_V_per_m2": 13.0, "asymmetry": 0.36, "isotope": "17O", "quadrupole_coupling_size_MHz": 8.02, "highest_NQR_line_MHz": 2.35}}}, "ground_state": {"method": "r²SCAN+U", "program": "dft", "energy_above_hull_meV_per_atom": 0, "magnetic_order": "antiferromagnetic", "kind_of_order_is_decided_in_this_method": false}, "notes_on_the_results": {"notes": ["By Löwdin's projections, As1's p orbital along the axis of Vzz holds 0.66 electrons, and the two across it 0.66 each on average; As2's p orbital along the axis of Vzz holds 0.67 electrons, and the two across it 0.66 each on average. These counts move charge from anions to cations, so they compare only between sites with like neighbours, and to about 0.03 electron. In our tests an imbalance of under 0.2 electron followed the gradient poorly.", "Where the asymmetry is near 1, Vzz's sign and axis say little.", "The remaining notes are on the crystal's structure and ground state.", "The magnetic order is undecided, since the lowest states are too close to rank with confidence.", "The gap depends on the order: in r²SCAN+U and on the same k-points, another state, with a net moment of 1.5 μB per formula unit, has a gap that is 0.07 eV narrower.", "The electrons with a U may settle in several states, and this is the lowest that a search found in this cell."]}, "run_times": {"this_property": ["r²SCAN+U single point with electric field gradients (44 atoms, 60 k-points, spin-polarised): 3.2 min on 16 vCPUs (AMD EPYC).", "r²SCAN+U single point (44 atoms, 60 k-points, spin-polarised): 4.1 min on 16 vCPUs (AMD EPYC).", "Together these used 1.9 vCPU-hours."]}}